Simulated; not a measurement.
{"formula": "Pt2CdZn", "space_group": "P4/mmm", "property": "relaxed structure and formation energy", "method": {"name": "r²SCAN", "program": "our DFT code", "known_error": "On alloys and other crystals with few anions or none in our tests, it missed measured formation enthalpies by 0.05 eV per atom and volumes by 1.5% on average. Its competing phases and elements may have used one too. Put on one zero, their energies agreed within 0.13 meV per atom in nine of ten, but about one magnetic run in fifty ended in another state."}, "notes": ["A learned potential took the relaxation's first steps, and DFT finished it. No distortion of lower symmetry was looked for, except any that an order of spins or orbitals brings, so the crystal may be unstable against one.", "The values with spin–orbit coupling rest on a further run, with no atom moved. All the others leave it out. In our tests on six compounds, our DFT code and VASP differed by 0.01 eV per atom on average in the coupling's effect on the formation energy.", "The hull is built from a list of measured and predicted phases of these elements, in the same method. Most of those were relaxed by a learned potential and then loosely by DFT, which in a few left the potential's cell as it was.", "In our tests the cohesive energies of 22 transition metals missed by 0.4 eV per atom on average, and a compound carries its elements' errors in proportion.", "The states at the Fermi level are averaged over about 0.1 eV.", "The formation energy is relative to fcc Pt, hcp Cd and hcp Zn.", "Our list of phases has no other structure of this formula, so none was compared."], "values": {"formation_energy_eV_per_atom": -0.527, "energy_above_hull_meV_per_atom": 0, "cohesive_energy_eV_per_atom": 4.0, "band_gap_eV": 0.0, "states_at_fermi_level_per_eV_per_atom": 0.23, "unenhanced_sommerfeld_coefficient_mJ_per_K2_per_mol_of_atoms": 0.53, "density_g_per_cm3": 15.17, "volume_Å3_per_atom": 15.55, "magnetic_order": "none", "formation_energy_with_spin_orbit_eV_per_atom": -0.491, "band_gap_with_spin_orbit_eV": 0.0, "states_at_fermi_level_with_spin_orbit_per_eV_per_atom": 0.22, "dimensions_of_bonding": 3, "is_polar": false, "nearest_neighbours_Å": {"Pt–Zn": 2.63, "Pt–Cd": 2.88}, "neighbours": {"Pt": "4 Zn at 2.63 Å, 4 Cd at 2.88 Å and 4 Pt at 2.92 Å", "Cd": "8 Pt at 2.88 Å and 4 Cd at 2.92 Å [cuboctahedron]", "Zn": "8 Pt at 2.63 Å and 4 Zn at 2.92 Å [distorted cuboctahedron]"}, "shortest_distances_of_other_pairs_Å": {"Cd–Zn": 3.64}, "lowest_mixture_of_other_formulas": [{"formula": "Pt3CdZn2", "space_group": "P4/mmm", "share_of_atoms": 0.6, "formation_energy_eV_per_atom": -0.559, "structure_is_from": "Alexandria"}, {"formula": "Pt4Cd3Zn", "space_group": "P4/mmm", "share_of_atoms": 0.4, "formation_energy_eV_per_atom": -0.462, "structure_is_from": "Alexandria"}], "energy_above_that_mixture_meV_per_atom": -6}, "measured": ["Measured at an unlisted temperature: a = 2.900 Å and c = 7.240 Å (Khan and Schubert, Journal of the Less-Common Metals 20, 266, 1970; COD 1524674). The relaxed volume is 2.1% larger. In the measured cell, the relaxed fractional coordinates put every atom within 0.04 Å of its measured place.", "Measured: volume 15.22 Å³/atom (diffraction)."], "structure": {"cell": {"a": 2.924, "c": 7.272}, "sites": [["Pt", "2g", 0, 0, 0.2755], ["Cd", "1c", 0.5, 0.5, 0], ["Zn", "1d", 0.5, 0.5, 0.5]], "relaxed_in": "r²SCAN", "before_relaxation": {"source": "a measured one from the Crystallography Open Database", "space_group": "P4/mmm", "cell": {"a": 2.9, "c": 7.24}, "sites": [["Pt", "2g", 0, 0, 0.27], ["Cd", "1c", 0.5, 0.5, 0], ["Zn", "1d", 0.5, 0.5, 0.5]]}}, "notes_on_the_results": {"notes": ["The relaxed crystal is itself among the listed phases, one from the Materials Project, and the Materials Project or the COD lists a sample in its space group.", "No lower state came from starting with parallel spins."]}, "run_times": {"relaxation_and_ground_state": ["Our DFT code, r²SCAN single point, 4 runs (4 atoms): from 4 s (486 k-points, light settings) to 7 s (486 k-points, spin-polarised, light settings) on 4 vCPUs (AMD EPYC), summing to 21 s.", "Our DFT code, r²SCAN relaxation (4 atoms, 588 k-points, 6 steps): 10 s on 4 vCPUs (AMD EPYC).", "Our DFT code, r²SCAN relaxation (4 atoms, 3,380 k-points, 7 steps): 14 s on 16 vCPUs (AMD EPYC).", "Our DFT code, r²SCAN single point with band energies (4 atoms, 726 k-points, bands at 325 k-points): 10 s on 4 vCPUs (AMD EPYC).", "Our DFT code, r²SCAN single point with density of states (4 atoms, 2,250 k-points): 12 s on 4 vCPUs (AMD EPYC).", "Our DFT code, r²SCAN+SOC single point with density of states (4 atoms, 2,250 k-points): 15 s on 16 vCPUs (AMD EPYC).", "Together these used 11 vCPU-minutes."]}}